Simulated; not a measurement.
{"formula": "Y2Ir3CuGa4", "space_group": "P-4m2", "property": "Mössbauer parameters", "of": {"nucleus": "193Ir"}, "method": {"name": "r²SCAN", "program": "dft", "known_error": "These runs use's own PAW data, which differ from the ground state's."}, "notes": ["Spin–orbit coupling is left out, which can move the gradients at and beside Ir. In our tests it moved some heavy elements' by next to nothing, and Bi's in Bi₂Se₃ by over half."], "structure": {"cell": {"a": 4.013, "c": 10.937}, "sites": [["Y", "2g", 0, 0.5, 0.2525], ["Ir", "1a", 0, 0, 0], ["Ir", "2g", 0, 0.5, 0.641], ["Cu", "1b", 0.5, 0.5, 0], ["Ga", "1c", 0.5, 0.5, 0.5], ["Ga", "1d", 0, 0, 0.5], ["Ga", "2g", 0, 0.5, 0.8686]], "relaxed_in": "r²SCAN", "starting_structure": "a calculated one from the Alexandria database"}, "values": {"sites": {"Ir1": {"isomer_shift_mm_per_s": 0.14, "quadrupole_splitting_mm_per_s": -1.24, "Vzz_1e21_V_per_m2": -8.02, "asymmetry": 0, "Vzz_axis": "along c"}, "Ir2": {"isomer_shift_mm_per_s": 1.23, "quadrupole_splitting_mm_per_s": -2.37, "Vzz_1e21_V_per_m2": -15.4, "asymmetry": 0.04, "Vzz_axis": "along c (towards a neighbouring Ga)"}}, "mean_isomer_shift_mm_per_s": 0.87}, "ground_state": {"method": "r²SCAN", "program": "dft", "energy_above_hull_meV_per_atom": 61, "magnetic_order": "none"}, "notes_on_the_results": {"notes": ["The parameters are for atoms at rest. Velocities are for the γ ray of 73 keV. The splitting has the sign of eQVzz, for the ground level's tabulated quadrupole moment Q of +751 mb (Stone, IAEA, INDC(NDS)-0833, 2021). A site's number counts its element's sites in the structure's order.", "By Löwdin's projections in the DFT code, Ir1's d orbitals hold 8.15 electrons, and dxy + dx²−y² − (dxz + dyz)/2 − dz² is −0.03, with z along the axis of Vzz; Ir2's d orbitals hold 8.20 electrons, and dxy + dx²−y² − (dxz + dyz)/2 − dz² is +0.06, with z along the axis of Vzz. These counts move charge from anions to cations, so they compare only between sites with like neighbours, and to about 0.03 electron. A positive imbalance makes Vzz more positive, but uneven p orbitals, which aren't counted, often outweigh it.", "The isomer shift is against Ir metal, from the density at the nucleus by a straight line that is fitted to the measured shifts of 7 sites. So few sites make the known error itself unsure, and five of them are complex ions, which we calculated in salts of our own choice."]}, "run_times": {"this_property": ["r²SCAN single point with electric field gradients (10 atoms, 2,250 k-points): 3.1 min on 4 vCPUs (Intel Xeon).", "r²SCAN single point with electric field gradients on a coarser k-mesh as a check (10 atoms, 968 k-points): 44 s on 4 vCPUs (Intel Xeon).", "r²SCAN single point (10 atoms, 486 k-points): 50 s on 4 vCPUs (AMD EPYC).", "Together these used 19 vCPU-minutes."]}}